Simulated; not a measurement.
{"formula": "MnPdCuAu", "space_group": "I-4m2", "property": "altermagnetism and spin splitting", "method": {"name": "r²SCAN", "program": "dft", "known_error": "Its classing of a given order agreed with a second analysis for all 137 antiferromagnets in our tests, so it is as sure as the calculated order and structure."}, "notes": ["The values leave out spin–orbit coupling.", "The remaining notes are on the crystal's structure and ground state.", "r²SCAN can give a metal moments that are too large, or that the real one lacks, and can choose the wrong order."], "caution": "The crystal's structure or ground state is in some doubt; see the notes after the results.", "values": {"is_altermagnet": false, "largest_spin_moment_within_a_sphere_μB": 4.15}, "structure": {"cell": {"a": 3.972, "c": 7.408}, "sites": [["Mn", "2a", 0, 0, 0], ["Pd", "2c", 0, 0.5, 0.25], ["Cu", "2b", 0, 0, 0.5], ["Au", "2d", 0, 0.5, 0.75]], "relaxed_in": "r²SCAN", "starting_structure": "a calculated one from the Alexandria database"}, "ground_state": {"method": "r²SCAN", "program": "dft", "energy_above_hull_meV_per_atom": 0, "magnetic_order": "antiferromagnetic"}, "notes_on_the_results": {"notes": ["In the calculated order, spins are parallel out to 3.97 Å, and opposed in all of the Mn–Mn pairs at 4.65 Å and in none at 5.62 Å. The real crystal's pattern can be another.", "It isn't an altermagnet, since a translation takes one spin's atoms to the other's, which makes the two spins' bands the same at every k-point. None of the orders that were searched is one.", "The remaining notes are on the crystal's structure and ground state.", "The crystal's relaxation began in space group F-43m with 4 atoms in the primitive cell, and didn't keep that symmetry.", "Against the structure on which the magnetic orders were first compared, the lowest one's relaxation strains the crystal by up to 18.1%."]}}